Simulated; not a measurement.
{"formula": "Ni21InB20", "space_group": "Pm-3m", "property": "electric field gradients and quadrupole couplings", "method": {"name": "r²SCAN", "program": "our DFT code", "known_error": "In our tests on 74 crystals, 83 quadrupole couplings of various elements lay typically 10% from the measured ones, and within 25% four times in five, though small ones can be far off."}, "notes": ["The gradients are for atoms at rest. Vzz is the tensor's principal value of largest size. A coupling is the size of eQVzz/h, for the isotope's tabulated quadrupole moment Q (Stone, IAEA, INDC(NDS)-0833, 2021). A site's number counts its element's sites in the structure's order.", "Spin–orbit coupling is left out, which can move the gradients at and beside In. In our tests it moved some heavy elements' by next to nothing, and Bi's in Bi₂Se₃ by over half."], "caution": "Some of these results are doubtful; see the notes after them.", "structure": {"cell": {"a": 7.114}, "sites": [["Ni", "3c", 0, 0.5, 0.5], ["Ni", "6e", 0.2677, 0, 0], ["Ni", "12j", 0.5, 0.2102, 0.2102], ["In", "1b", 0.5, 0.5, 0.5], ["B", "8g", 0.2072, 0.2072, 0.2072], ["B", "12i", 0, 0.3017, 0.3017]], "relaxed_in": "r²SCAN", "starting_structure": "a measured one from the Crystallography Open Database"}, "values": {"sites": {"Ni1": {"Vzz_1e21_V_per_m2": -0.57, "asymmetry": 0.0, "isotope": "61Ni", "quadrupole_coupling_size_MHz": 2.23, "highest_NQR_line_MHz": 1.12}, "Ni2": {"Vzz_1e21_V_per_m2": -7.01, "asymmetry": 0.0, "isotope": "61Ni", "quadrupole_coupling_size_MHz": 27.5, "highest_NQR_line_MHz": 13.7}, "Ni3": {"Vzz_1e21_V_per_m2": -1.79, "asymmetry": 0.79, "isotope": "61Ni", "quadrupole_coupling_size_MHz": 7.0, "highest_NQR_line_MHz": 3.85}, "In": {"Vzz_1e21_V_per_m2": 0.0}, "B1": {"Vzz_1e21_V_per_m2": 0.56, "asymmetry": 0.0, "Vzz_axis": "along ⟨111⟩", "isotope": "11B", "quadrupole_coupling_size_MHz": 0.552, "highest_NQR_line_MHz": 0.276}, "B2": {"Vzz_1e21_V_per_m2": 0.73, "asymmetry": 0.14, "Vzz_axis": "along ⟨110⟩", "isotope": "11B", "quadrupole_coupling_size_MHz": 0.715, "highest_NQR_line_MHz": 0.359}}}, "ground_state": {"method": "r²SCAN", "program": "our DFT code", "energy_above_hull_meV_per_atom": 5, "magnetic_order": "none"}, "notes_on_the_results": {"notes": ["By Löwdin's projections, B1's p orbital along the axis of Vzz holds 0.94 electrons, and the two across it 0.94 each on average; B2's p orbital along the axis of Vzz holds 0.91 electrons, and the two across it 0.95 each on average. These counts move charge from anions to cations, so they compare only between sites with like neighbours, and to about 0.03 electron. In our tests an imbalance of under 0.2 electron followed the gradient poorly.", "The gradient at Ni1, Ni2 and Ni3 is less sure than the known error says. In our repeats of gradients over 0.3 × 10²¹ V/m² that passed our other checks, our DFT code's and VASP's sizes differed by over a quarter at 17 of 48 sites of Ni and 12 of 44 of Ir, against 4% of all others.", "At Ni1, Ni2 and Ni3, a coarser mesh of k-points may change the gradient by up to a quarter, or by 0.04 × 10²¹ V/m² where it is small."]}, "run_times": {"this_property": ["Our DFT code, r²SCAN single point with electric field gradients (42 atoms, 250 k-points): 23 s on 16 vCPUs (AMD EPYC).", "Our DFT code, r²SCAN single point with electric field gradients (42 atoms, 128 k-points): 36 s on 4 vCPUs (AMD EPYC).", "Our DFT code, r²SCAN single point (42 atoms, 256 k-points): 30 s on 16 vCPUs (AMD EPYC).", "Together these used 17 vCPU-minutes."]}}